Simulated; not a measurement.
{"formula": "C9H12N2O5", "space_group": "C2", "property": "electric field gradients and quadrupole couplings", "method": {"name": "r²SCAN+rVV10", "program": "dft", "known_error": "In our tests on 74 crystals, 83 quadrupole couplings of various elements lay typically 10% from the measured ones, and within 25% four times in five, though small ones can be far off."}, "notes": ["The gradients are for atoms at rest. Vzz is the tensor's principal value of largest size. A coupling is the size of eQVzz/h, for the isotope's tabulated quadrupole moment Q (Stone, IAEA, INDC(NDS)-0833, 2021). A site's number counts its element's sites in the structure's order.", "Our tests had no ²H, and no ¹⁴N in a molecule. Where water or a CH₃, NH₃ or NH₄ group turns, a measured coupling is an average, and can be far smaller.", "The remaining notes are on the crystal's structure and ground state.", "In a crystal of molecules, the gap in r²SCAN+rVV10 was typically 35 to 45% narrower than by G₀W₀ in our tests."], "caution": "Some of these results are doubtful; see the notes after them.", "structure": {"cell": {"a": 25.761, "b": 5.898, "c": 6.371, "beta": 100.89}, "sites": [["C", "4c", 0, 0, 0.2563], ["C", "4c", 0.0217, 0.2256, 0.788], ["C", "4c", 0.0529, 0.9083, 0.8387], ["C", "4c", 0.0731, 0.1402, 0.8882], ["C", "4c", 0.1202, 0.4272, 0.4899], ["C", "4c", 0.1522, 0.755, 0.3144], ["C", "4c", 0.1742, 0.4959, 0.6117], ["C", "4c", 0.1771, 0.7466, 0.5533], ["C", "4c", 0.1936, 0.7214, 0.1763], ["H", "4c", 0.0297, 0.5483, 0.8023], ["H", "4c", 0.0761, 0.6314, 0.2548], ["H", "4c", 0.0892, 0.4827, 0.573], ["H", "4c", 0.1174, 0.4579, 0.1575], ["H", "4c", 0.1147, 0.248, 0.4505], ["H", "4c", 0.1299, 0.9099, 0.2702], ["H", "4c", 0.1527, 0.8469, 0.6421], ["H", "4c", 0.1774, 0.4688, 0.7828], ["H", "4c", 0.1792, 0.0424, 0.0625], ["H", "4c", 0.2052, 0.3999, 0.5562], ["H", "4c", 0.217, 0.8162, 0.5862], ["H", "4c", 0.2342, 0.9149, 0.9902], ["O", "4c", -0.0008, 0.4251, 0.2455], ["O", "4c", 0.0436, 0.9174, 0.3315], ["O", "4c", 0.0715, 0.714, 0.8708], ["O", "4c", 0.1155, 0.2237, 0.9831], ["O", "4c", 0.2159, 0.536, 0.173], ["N", "4c", 0.1133, 0.5617, 0.2854], ["N", "4c", 0.2046, 0.9085, 0.0759]], "relaxed_in": "r²SCAN+rVV10", "starting_structure": "a measured one from the Crystallography Open Database"}, "values": {"sites": {"C1": {"Vzz_1e21_V_per_m2": 3.38, "asymmetry": 0.24}, "C2": {"Vzz_1e21_V_per_m2": -3.33, "asymmetry": 0.66}, "C3": {"Vzz_1e21_V_per_m2": 4.05, "asymmetry": 0.43}, "C4": {"Vzz_1e21_V_per_m2": 3.18, "asymmetry": 0.35}, "C5": {"Vzz_1e21_V_per_m2": 4.03, "asymmetry": 0.12}, "C6": {"Vzz_1e21_V_per_m2": 3.66, "asymmetry": 0.27}, "C7": {"Vzz_1e21_V_per_m2": 1.15, "asymmetry": 0.87}, "C8": {"Vzz_1e21_V_per_m2": 1.37, "asymmetry": 0.55}, "C9": {"Vzz_1e21_V_per_m2": 3.65, "asymmetry": 0.29}, "H1": {"Vzz_1e21_V_per_m2": 1.55, "asymmetry": 0.24, "isotope": "2H", "quadrupole_coupling_size_MHz": 0.107, "highest_NQR_line_MHz": 0.087}, "H2": {"Vzz_1e21_V_per_m2": 2.94, "asymmetry": 0.04, "isotope": "2H", "quadrupole_coupling_size_MHz": 0.203, "highest_NQR_line_MHz": 0.154}, "H3": {"Vzz_1e21_V_per_m2": 2.74, "asymmetry": 0.07, "isotope": "2H", "quadrupole_coupling_size_MHz": 0.189, "highest_NQR_line_MHz": 0.145}, "H4": {"Vzz_1e21_V_per_m2": 2.42, "asymmetry": 0.04, "isotope": "2H", "quadrupole_coupling_size_MHz": 0.167, "highest_NQR_line_MHz": 0.127}, "H5": {"Vzz_1e21_V_per_m2": 2.72, "asymmetry": 0.07, "isotope": "2H", "quadrupole_coupling_size_MHz": 0.188, "highest_NQR_line_MHz": 0.144}, "H6": {"Vzz_1e21_V_per_m2": 2.65, "asymmetry": 0.06, "isotope": "2H", "quadrupole_coupling_size_MHz": 0.183, "highest_NQR_line_MHz": 0.14}, "H7": {"Vzz_1e21_V_per_m2": 2.73, "asymmetry": 0.02, "isotope": "2H", "quadrupole_coupling_size_MHz": 0.188, "highest_NQR_line_MHz": 0.142}, "H8": {"Vzz_1e21_V_per_m2": 2.75, "asymmetry": 0.0, "isotope": "2H", "quadrupole_coupling_size_MHz": 0.19, "highest_NQR_line_MHz": 0.142}, "H9": {"Vzz_1e21_V_per_m2": 3.17, "asymmetry": 0.19, "isotope": "2H", "quadrupole_coupling_size_MHz": 0.219, "highest_NQR_line_MHz": 0.175}, "H10": {"Vzz_1e21_V_per_m2": 2.77, "asymmetry": 0.03, "isotope": "2H", "quadrupole_coupling_size_MHz": 0.192, "highest_NQR_line_MHz": 0.145}, "H11": {"Vzz_1e21_V_per_m2": 2.72, "asymmetry": 0.03, "isotope": "2H", "quadrupole_coupling_size_MHz": 0.188, "highest_NQR_line_MHz": 0.142}, "H12": {"Vzz_1e21_V_per_m2": 3.18, "asymmetry": 0.14, "isotope": "2H", "quadrupole_coupling_size_MHz": 0.22, "highest_NQR_line_MHz": 0.173}, "O1": {"Vzz_1e21_V_per_m2": 12.2, "asymmetry": 0.2, "isotope": "17O", "quadrupole_coupling_size_MHz": 7.54, "highest_NQR_line_MHz": 2.24}, "O2": {"Vzz_1e21_V_per_m2": -13.8, "asymmetry": 0.36, "isotope": "17O", "quadrupole_coupling_size_MHz": 8.54, "highest_NQR_line_MHz": 2.5}, "O3": {"Vzz_1e21_V_per_m2": -11.3, "asymmetry": 0.55, "isotope": "17O", "quadrupole_coupling_size_MHz": 7.02, "highest_NQR_line_MHz": 2.0}, "O4": {"Vzz_1e21_V_per_m2": -12.9, "asymmetry": 0.59, "isotope": "17O", "quadrupole_coupling_size_MHz": 8.01, "highest_NQR_line_MHz": 2.27}, "O5": {"Vzz_1e21_V_per_m2": -14.0, "asymmetry": 0.4, "isotope": "17O", "quadrupole_coupling_size_MHz": 8.67, "highest_NQR_line_MHz": 2.53}, "N1": {"Vzz_1e21_V_per_m2": 2.82, "asymmetry": 0.75, "Vzz_axis": "at 88° to the line to its nearest atom, an H", "isotope": "14N", "quadrupole_coupling_size_MHz": 1.39, "highest_NQR_line_MHz": 1.31}, "N2": {"Vzz_1e21_V_per_m2": -5.87, "asymmetry": 0.35, "Vzz_axis": "at 87° to the line to its nearest atom, an H", "isotope": "14N", "quadrupole_coupling_size_MHz": 2.9, "highest_NQR_line_MHz": 2.43}}}, "ground_state": {"method": "r²SCAN+rVV10", "program": "dft", "energy_above_hull_meV_per_atom": 212, "magnetic_order": "none"}, "notes_on_the_results": {"notes": ["By Löwdin's projections, N1's p orbital along the axis of Vzz holds 1.21 electrons, and the two across it 1.37 each on average; N2's p orbital along the axis of Vzz holds 1.62 electrons, and the two across it 1.30 each on average. These counts move charge from anions to cations, so they compare only between sites with like neighbours, and to about 0.03 electron. In our tests such counts followed large changes of a gradient, but not always those of about 10%.", "Where the asymmetry is near 1, Vzz's sign and axis say little.", "The remaining notes are on the crystal's structure and ground state.", "Its volume ends 5% smaller than in the measured structure from which it began. The calculation leaves out thermal and zero-point expansion."]}, "run_times": {"this_property": ["r²SCAN+rVV10 single point with electric field gradients (56 atoms, 100 k-points): 38 s on 16 vCPUs (Intel Xeon).", "r²SCAN+rVV10 single point (56 atoms, 100 k-points): 62 s on 16 vCPUs (Intel Xeon).", "Together these used 27 vCPU-minutes."]}}